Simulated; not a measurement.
{"material": "amorphous Hf₀.₅In₀.₅O₁.₅N₀.₁₇ on GaN", "family": "amorphous insulators on GaN and silicon carbide", "design": {"channel": "GaN", "host": "Hf", "guest": "In", "share": 0.5, "nitrogen": 0.1}, "what": "one periodic stack of amorphous Hf₀.₅In₀.₅O₁.₅N₀.₁₇ and GaN(0001), with two interfaces", "formula": "Ga120Hf22In22H18N128O74", "method": "Quenched from the melt with the learned potential PET-MAD, and partly relaxed in r²SCAN with the channel's inner planes held. The barriers use this stack's line-up, HSE06 edges for the channel, and dielectric-dependent PBE0 edges for the vibrating glass. The channel is two mirrored halves, whose backs are capped with hydrogen and face each other across a gap.", "check_against_measurements": {"summary": "Barriers for holes were compared with 18 photoemission values from three groups, mostly of simple oxides on GaN. A change of insulator within one group's values was 0.63 eV off, against 1.03 eV for predicting no change, but among the metal oxides alone it was hardly better than predicting no change. Barriers for electrons failed the same check (1.6 eV off, no better than no change), and oxynitrides, the interface's own dipole and the other properties are unchecked.", "properties": {"barrier for holes": {"bar": "missed, with an error in a change of 0.63 eV, where 0.5 was allowed and predicting no change gives 1.03", "least_change_taken_as_resolved": "0.65 eV"}}, "failed": {"barrier for electrons": "an error in a change of 1.63 eV, against a bar of 0.50 and 1.60 for predicting no change"}}, "known_limit": "Against 12 measured cases on GaN and SiC, ten of this method's conduction edges were within about 0.8 eV, as often high as low. MgO's was about 3 eV too low, and that of an oxide of Al and Ti 1.5 eV too high. So a change in the barrier for electrons between insulators was no better than predicting none.", "caveats": ["By our own rule, a cell is partly crystallised if its cations' strongest Bragg peak is over half a perfect crystal's. Glassy ones have 0.15 to 0.4 of it, and some lie between.", "The hybrid's gaps of these glasses can miss those of real films by about 2 eV either way. Silica's is 9.9 eV against a measured 8.9 (Afanas'ev and Stesmans, 2000), and MgO's barriers on GaN are 2.3 eV for holes and 0.1 for electrons, against a measured 1.2 and 2.8 (Supardan and colleagues, 2019)."], "against_photoemission": "This very pair wasn't compared. In the check's HfO₂ on GaN, the barrier for holes is 0.31 eV above the median of 2 series of measurements (whose values span 1.3 eV). Nitrogen moves the valence edge, and this design may miss by another amount.", "quench_ps": 14.1, "partly_crystallised": false, "strongest_bragg_peak_of_the_cations": 0.498, "barriers_ev": {"electrons": -0.282, "holes": 0.732}, "r2scan_gap_at_one_k_point_ev": 2.249, "largest_force_left_ev_angstrom": 0.073, "structure_from_learned_potential": {"lattice_angstrom": [[9.567, 5.524, 0.0], [-9.567, 5.524, 0.0], [0.0, 0.0, 47.169]], "sites_fractional": [["Ga", 0.0039, 0.501, 0.5942], ["Ga", 0.1704, 0.8367, 0.5959], ["Ga", 0.9999, 0.9979, 0.5955], ["Ga", 0.1677, 0.3316, 0.5908], ["Ga", 0.3322, 0.662, 0.5937], ["Ga", 0.3379, 0.1696, 0.5966], ["Ga", 0.501, 0.5039, 0.5942], ["Ga", 0.6696, 0.837, 0.5944], ["Ga", 0.4986, 0.9962, 0.5973], ["Ga", 0.6655, 0.3349, 0.5932], ["Ga", 0.8356, 0.669, 0.5958], ["Ga", 0.8348, 0.1675, 0.5937], ["N", 0.1679, 0.6692, 0.5815], ["N", 0.3369, 0.002, 0.5822], ["N", 0.1678, 0.1621, 0.5811], ["N", 0.3351, 0.4995, 0.5795], ["N", 0.5, 0.8322, 0.5818], ["N", 0.5005, 0.3363, 0.5809], ["N", 0.6704, 0.6706, 0.5814], ["N", 0.8362, 0.0019, 0.5812], ["N", 0.6638, 0.1642, 0.5819], ["N", 0.8361, 0.5025, 0.5817], ["N", 0.0025, 0.8335, 0.5815], ["N", 0.9992, 0.3332, 0.5799], ["Ga", 0.1667, 0.6674, 0.5399], ["Ga", 0.3341, 0.0004, 0.5406], ["Ga", 0.1669, 0.1648, 0.5399], ["Ga", 0.3343, 0.5004, 0.5389], ["Ga", 0.5001, 0.8338, 0.5402], ["Ga", 0.4992, 0.3333, 0.5398], ["Ga", 0.6674, 0.6672, 0.54], ["Ga", 0.8342, 0.0001, 0.5397], ["Ga", 0.6654, 0.1656, 0.5401], ["Ga", 0.834, 0.5009, 0.54], ["Ga", 0.0005, 0.8334, 0.5402], ["Ga", 0.9994, 0.3334, 0.539], ["N", 0.0, 0.5, 0.5262], ["N", 0.1667, 0.8333, 0.5262], ["N", 0.0, 0.0, 0.5262], ["N", 0.1667, 0.3333, 0.5262], ["N", 0.3333, 0.6667, 0.5262], ["N", 0.3333, 0.1667, 0.5262], ["N", 0.5, 0.5, 0.5262], ["N", 0.6667, 0.8333, 0.5262], ["N", 0.5, 0.0, 0.5262], ["N", 0.6667, 0.3333, 0.5262], ["N", 0.8333, 0.6667, 0.5262], ["N", 0.8333, 0.1667, 0.5262], ["Ga", 0.0, 0.5, 0.4847], ["Ga", 0.1667, 0.8333, 0.4847], ["Ga", 0.0, 0.0, 0.4847], ["Ga", 0.1667, 0.3333, 0.4847], ["Ga", 0.3333, 0.6667, 0.4847], ["Ga", 0.3333, 0.1667, 0.4847], ["Ga", 0.5, 0.5, 0.4847], ["Ga", 0.6667, 0.8333, 0.4847], ["Ga", 0.5, 0.0, 0.4847], ["Ga", 0.6667, 0.3333, 0.4847], ["Ga", 0.8333, 0.6667, 0.4847], ["Ga", 0.8333, 0.1667, 0.4847], ["N", 0.1667, 0.6667, 0.4711], ["N", 0.3333, 1.0, 0.4711], ["N", 0.1667, 0.1667, 0.4711], ["N", 0.3333, 0.5, 0.4711], ["N", 0.5, 0.8333, 0.4711], ["N", 0.5, 0.3333, 0.4711], ["N", 0.6667, 0.6667, 0.4711], ["N", 0.8333, 1.0, 0.4711], ["N", 0.6667, 0.1667, 0.4711], ["N", 0.8333, 0.5, 0.4711], ["N", 0.0, 0.8333, 0.4711], ["N", 1.0, 0.3333, 0.4711], ["Ga", 0.1667, 0.6667, 0.4297], ["Ga", 0.3333, 1.0, 0.4297], ["Ga", 0.1667, 0.1667, 0.4297], ["Ga", 0.3333, 0.5, 0.4297], ["Ga", 0.5, 0.8333, 0.4297], ["Ga", 0.5, 0.3333, 0.4297], ["Ga", 0.6667, 0.6667, 0.4297], ["Ga", 0.8333, 1.0, 0.4297], ["Ga", 0.6667, 0.1667, 0.4297], ["Ga", 0.8333, 0.5, 0.4297], ["Ga", 0.0, 0.8333, 0.4297], ["Ga", 1.0, 0.3333, 0.4297], ["N", 0.0, 0.5, 0.4161], ["N", 0.1667, 0.8333, 0.4161], ["N", 0.0, 0.0, 0.4161], ["N", 0.1667, 0.3333, 0.4161], ["N", 0.3333, 0.6667, 0.4161], ["N", 0.3333, 0.1667, 0.4161], ["N", 0.5, 0.5, 0.4161], ["N", 0.6667, 0.8333, 0.4161], ["N", 0.5, 0.0, 0.4161], ["N", 0.6667, 0.3333, 0.4161], ["N", 0.8333, 0.6667, 0.4161], ["N", 0.8333, 0.1667, 0.4161], ["Ga", 0.0, 0.5, 0.3746], ["Ga", 0.1667, 0.8333, 0.3746], ["Ga", 0.0, 0.0, 0.3746], ["Ga", 0.1667, 0.3333, 0.3746], ["Ga", 0.3333, 0.6667, 0.3746], ["Ga", 0.3333, 0.1667, 0.3746], ["Ga", 0.5, 0.5, 0.3746], ["Ga", 0.6667, 0.8333, 0.3746], ["Ga", 0.5, 0.0, 0.3746], ["Ga", 0.6667, 0.3333, 0.3746], ["Ga", 0.8333, 0.6667, 0.3746], ["Ga", 0.8333, 0.1667, 0.3746], ["N", 0.1667, 0.6667, 0.361], ["N", 0.3333, 1.0, 0.361], ["N", 0.1667, 0.1667, 0.361], ["N", 0.3333, 0.5, 0.361], ["N", 0.5, 0.8333, 0.361], ["N", 0.5, 0.3333, 0.361], ["N", 0.6667, 0.6667, 0.361], ["N", 0.8333, 1.0, 0.361], ["N", 0.6667, 0.1667, 0.361], ["N", 0.8333, 0.5, 0.361], ["N", 0.0, 0.8333, 0.361], ["N", 1.0, 0.3333, 0.361], ["H", 0.3333, 1.0, 0.3394], ["H", 0.1667, 0.1667, 0.3394], ["H", 0.3333, 0.5, 0.3394], ["H", 0.5, 0.8333, 0.3394], ["H", 0.6667, 0.6667, 0.3394], ["H", 0.6667, 0.1667, 0.3394], ["H", 0.8333, 0.5, 0.3394], ["H", 0.0, 0.8333, 0.3394], ["H", 1.0, 0.3333, 0.3394], ["Ga", 0.9965, 0.5002, 0.9998], ["Ga", 0.1653, 0.8338, 0.9995], ["Ga", 0.9958, 0.9994, 0.9997], ["Ga", 0.1651, 0.3327, 0.0009], ["Ga", 0.3288, 0.6657, 0.9997], ["Ga", 0.3302, 0.1665, 0.0002], ["Ga", 0.497, 0.5009, 0.0005], ["Ga", 0.6621, 0.8332, 0.9995], ["Ga", 0.4957, 0.9998, 1.0], ["Ga", 0.6638, 0.3346, 0.0018], ["Ga", 0.8329, 0.6691, 0.0001], ["Ga", 0.8328, 0.1658, 0.0011], ["N", 0.1633, 0.6666, 0.0135], ["N", 0.3308, 0.0008, 0.0134], ["N", 0.1629, 0.1653, 0.0138], ["N", 0.3314, 0.5014, 0.0139], ["N", 0.4949, 0.8327, 0.0133], ["N", 0.4961, 0.3331, 0.014], ["N", 0.6645, 0.6674, 0.0132], ["N", 0.83, 0.9983, 0.0138], ["N", 0.6644, 0.1664, 0.0136], ["N", 0.8315, 0.5008, 0.0139], ["N", 0.9989, 0.8347, 0.0135], ["N", 0.9984, 0.3343, 0.0134], ["Ga", 0.1665, 0.6668, 0.0547], ["Ga", 0.333, 1.0, 0.0548], ["Ga", 0.1661, 0.1662, 0.055], ["Ga", 0.3334, 0.5006, 0.0551], ["Ga", 0.4993, 0.833, 0.0547], ["Ga", 0.4992, 0.3332, 0.0552], ["Ga", 0.6666, 0.6669, 0.0547], ["Ga", 0.8331, 0.9994, 0.055], ["Ga", 0.6662, 0.1663, 0.0551], ["Ga", 0.8337, 0.5005, 0.0551], ["Ga", 0.0002, 0.8336, 0.0548], ["Ga", 0.0001, 0.3339, 0.055], ["N", 0.0, 0.5, 0.0686], ["N", 0.1667, 0.8333, 0.0686], ["N", 0.0, 0.0, 0.0686], ["N", 0.1667, 0.3333, 0.0686], ["N", 0.3333, 0.6667, 0.0686], ["N", 0.3333, 0.1667, 0.0686], ["N", 0.5, 0.5, 0.0686], ["N", 0.6667, 0.8333, 0.0686], ["N", 0.5, 0.0, 0.0686], ["N", 0.6667, 0.3333, 0.0686], ["N", 0.8333, 0.6667, 0.0686], ["N", 0.8333, 0.1667, 0.0686], ["Ga", 0.0, 0.5, 0.1101], ["Ga", 0.1667, 0.8333, 0.1101], ["Ga", 0.0, 0.0, 0.1101], ["Ga", 0.1667, 0.3333, 0.1101], ["Ga", 0.3333, 0.6667, 0.1101], ["Ga", 0.3333, 0.1667, 0.1101], ["Ga", 0.5, 0.5, 0.1101], ["Ga", 0.6667, 0.8333, 0.1101], ["Ga", 0.5, 0.0, 0.1101], ["Ga", 0.6667, 0.3333, 0.1101], ["Ga", 0.8333, 0.6667, 0.1101], ["Ga", 0.8333, 0.1667, 0.1101], ["N", 0.1667, 0.6667, 0.1237], ["N", 0.3333, 1.0, 0.1237], ["N", 0.1667, 0.1667, 0.1237], ["N", 0.3333, 0.5, 0.1237], ["N", 0.5, 0.8333, 0.1237], ["N", 0.5, 0.3333, 0.1237], ["N", 0.6667, 0.6667, 0.1237], ["N", 0.8333, 1.0, 0.1237], ["N", 0.6667, 0.1667, 0.1237], ["N", 0.8333, 0.5, 0.1237], ["N", 0.0, 0.8333, 0.1237], ["N", 1.0, 0.3333, 0.1237], ["Ga", 0.1667, 0.6667, 0.1652], ["Ga", 0.3333, 1.0, 0.1652], ["Ga", 0.1667, 0.1667, 0.1652], ["Ga", 0.3333, 0.5, 0.1652], ["Ga", 0.5, 0.8333, 0.1652], ["Ga", 0.5, 0.3333, 0.1652], ["Ga", 0.6667, 0.6667, 0.1652], ["Ga", 0.8333, 1.0, 0.1652], ["Ga", 0.6667, 0.1667, 0.1652], ["Ga", 0.8333, 0.5, 0.1652], ["Ga", 0.0, 0.8333, 0.1652], ["Ga", 1.0, 0.3333, 0.1652], ["N", 0.0, 0.5, 0.1788], ["N", 0.1667, 0.8333, 0.1788], ["N", 0.0, 0.0, 0.1788], ["N", 0.1667, 0.3333, 0.1788], ["N", 0.3333, 0.6667, 0.1788], ["N", 0.3333, 0.1667, 0.1788], ["N", 0.5, 0.5, 0.1788], ["N", 0.6667, 0.8333, 0.1788], ["N", 0.5, 0.0, 0.1788], ["N", 0.6667, 0.3333, 0.1788], ["N", 0.8333, 0.6667, 0.1788], ["N", 0.8333, 0.1667, 0.1788], ["Ga", 0.0, 0.5, 0.2202], ["Ga", 0.1667, 0.8333, 0.2202], ["Ga", 0.0, 0.0, 0.2202], ["Ga", 0.1667, 0.3333, 0.2202], ["Ga", 0.3333, 0.6667, 0.2202], ["Ga", 0.3333, 0.1667, 0.2202], ["Ga", 0.5, 0.5, 0.2202], ["Ga", 0.6667, 0.8333, 0.2202], ["Ga", 0.5, 0.0, 0.2202], ["Ga", 0.6667, 0.3333, 0.2202], ["Ga", 0.8333, 0.6667, 0.2202], ["Ga", 0.8333, 0.1667, 0.2202], ["N", 0.1667, 0.6667, 0.2338], ["N", 0.3333, 1.0, 0.2338], ["N", 0.1667, 0.1667, 0.2338], ["N", 0.3333, 0.5, 0.2338], ["N", 0.5, 0.8333, 0.2338], ["N", 0.5, 0.3333, 0.2338], ["N", 0.6667, 0.6667, 0.2338], ["N", 0.8333, 1.0, 0.2338], ["N", 0.6667, 0.1667, 0.2338], ["N", 0.8333, 0.5, 0.2338], ["N", 0.0, 0.8333, 0.2338], ["N", 1.0, 0.3333, 0.2338], ["H", 0.3333, 1.0, 0.2554], ["H", 0.1667, 0.1667, 0.2554], ["H", 0.3333, 0.5, 0.2554], ["H", 0.5, 0.8333, 0.2554], ["H", 0.6667, 0.6667, 0.2554], ["H", 0.6667, 0.1667, 0.2554], ["H", 0.8333, 0.5, 0.2554], ["H", 0.0, 0.8333, 0.2554], ["H", 1.0, 0.3333, 0.2554], ["In", 0.5151, 0.3617, 0.6569], ["O", 0.6201, 0.5291, 0.6857], ["O", 0.8233, 0.5632, 0.9067], ["O", 0.8097, 0.2211, 0.7355], ["In", 0.4176, 0.7789, 0.6617], ["O", 0.7938, 0.7158, 0.7413], ["O", 0.1356, 0.2856, 0.7483], ["O", 0.8256, 0.1613, 0.9616], ["O", 0.3301, 0.325, 0.8587], ["O", 0.0858, 0.5685, 0.9022], ["In", 0.6709, 0.5029, 0.9403], ["Hf", 0.0125, 0.8277, 0.6602], ["N", 0.1844, 0.2961, 0.6891], ["N", 0.4084, 0.6475, 0.841], ["In", 0.8587, 0.7535, 0.8869], ["O", 0.1203, 0.4174, 0.8563], ["Hf", 0.8034, 0.5873, 0.7091], ["O", 0.1642, 0.3268, 0.6292], ["Hf", 0.1621, 0.4588, 0.6581], ["O", 0.5027, 0.0103, 0.9605], ["O", 0.2462, 0.6146, 0.6856], ["O", 0.3309, 0.1918, 0.7549], ["O", 0.1656, 0.839, 0.9604], ["Hf", 0.9968, 0.7902, 0.7597], ["O", 0.8292, 0.5073, 0.8403], ["Hf", 0.3284, 0.331, 0.9371], ["N", 0.9245, 0.8352, 0.8453], ["O", 0.0058, 0.1481, 0.8473], ["O", 0.6828, 0.1499, 0.6786], ["O", 0.6609, 0.3305, 0.962], ["In", 0.1254, 0.1322, 0.7778], ["O", 0.1725, 0.9662, 0.7929], ["Hf", 0.6879, 0.0999, 0.7697], ["O", 0.1633, 0.0061, 0.6837], ["In", 0.7689, 0.1199, 0.8808], ["In", 0.0901, 0.8211, 0.8279], ["O", 0.6422, 0.009, 0.9156], ["O", 0.9811, 0.3512, 0.6796], ["O", 0.5067, 0.9335, 0.789], ["Hf", 0.2126, 0.486, 0.765], ["O", 0.8443, 0.6923, 0.6351], ["O", 0.5121, 0.5224, 0.6331], ["O", 0.884, 0.0657, 0.6964], ["Hf", 0.6781, 0.1773, 0.9422], ["O", 0.7802, 0.4118, 0.6891], ["O", 0.3105, 0.6268, 0.632], ["In", 0.3834, 0.4577, 0.8218], ["O", 0.9475, 0.1478, 0.9033], ["O", 0.3277, 0.6975, 0.7426], ["O", 0.4842, 0.9676, 0.6371], ["Hf", 0.8124, 0.8921, 0.7235], ["O", 0.9241, 0.0921, 0.7952], ["Hf", 0.7403, 0.0151, 0.6651], ["O", 0.1826, 0.345, 0.9619], ["O", 0.9279, 0.7017, 0.7968], ["In", 0.1514, 0.9976, 0.9377], ["O", 0.5054, 0.3775, 0.9124], ["In", 0.5731, 0.7436, 0.8737], ["In", 0.2741, 0.1952, 0.7121], ["Hf", 0.8559, 0.9625, 0.8294], ["O", 0.5647, 0.1952, 0.7883], ["O", 0.9887, 0.9993, 0.9603], ["O", 0.6778, 0.9232, 0.7474], ["O", 0.403, 0.7323, 0.8982], ["In", 0.1566, 0.494, 0.9383], ["O", 0.9624, 0.6207, 0.7379], ["Hf", 0.7507, 0.6348, 0.8242], ["O", 0.7044, 0.7836, 0.8084], ["O", 0.812, 0.25, 0.7987], ["O", 0.0049, 0.4756, 0.6334], ["O", 0.4616, 0.2086, 0.6928], ["Hf", 0.1529, 0.6781, 0.7167], ["O", 0.3138, 0.1698, 0.9609], ["Hf", 0.4882, 0.8648, 0.7245], ["O", 0.8421, 0.7902, 0.6885], ["In", 0.4831, 0.8288, 0.9379], ["O", 0.996, 0.9738, 0.7457], ["O", 0.5745, 0.2487, 0.8568], ["O", 0.1708, 0.8493, 0.6354], ["In", 0.007, 0.6715, 0.9362], ["O", 0.1936, 0.3142, 0.8024], ["O", 0.0476, 0.8384, 0.9087], ["Hf", 0.5227, 0.3861, 0.8709], ["O", 0.1903, 0.7391, 0.8481], ["Hf", 0.1325, 0.2528, 0.8813], ["O", 0.7355, 0.822, 0.9053], ["O", 0.6577, 0.4063, 0.7355], ["Hf", 0.645, 0.2375, 0.7141], ["N", 0.3483, 0.1818, 0.6367], ["O", 0.3214, 0.6645, 0.9601], ["O", 0.7628, 0.2807, 0.9063], ["Hf", 0.2449, 0.623, 0.8686], ["O", 0.8368, 0.6636, 0.9611], ["N", 0.5984, 0.8404, 0.69], ["In", 0.3534, 0.0225, 0.6626], ["O", 0.2468, 0.423, 0.9081], ["O", 0.011, 0.684, 0.6869], ["Hf", 0.8241, 0.3365, 0.6543], ["Hf", 0.0069, 0.2749, 0.7161], ["O", 0.9944, 0.9884, 0.6354], ["O", 0.091, 0.477, 0.7304], ["Hf", 0.0036, 0.3023, 0.8192], ["In", 0.3626, 0.0094, 0.7694], ["O", 0.2122, 0.1674, 0.9089], ["O", 0.4088, 0.5653, 0.7811], ["N", 0.6459, 0.5981, 0.8634], ["N", 0.5794, 0.4414, 0.8108], ["O", 0.6747, 0.8549, 0.634], ["In", 0.1594, 0.1656, 0.6537], ["O", 0.8224, 0.1669, 0.6332], ["O", 0.9991, 0.5043, 0.9602], ["O", 0.0924, 0.4792, 0.7952], ["O", 0.6982, 0.9503, 0.8526], ["O", 0.4919, 0.4844, 0.9612], ["In", 0.6662, 0.6896, 0.6576], ["In", 0.8909, 0.4511, 0.8802], ["In", 0.5012, 0.7593, 0.8034], ["O", 0.6534, 0.8419, 0.9609], ["O", 0.1924, 0.8464, 0.7447], ["O", 0.8416, 0.282, 0.8503], ["N", 0.5279, 0.06, 0.7387], ["In", 0.8266, 0.9865, 0.9357], ["Hf", 0.6947, 0.3129, 0.8235], ["O", 0.6735, 0.3481, 0.6326], ["In", 0.5321, 0.3588, 0.7703], ["O", 0.3525, 0.8762, 0.6941]]}, "structure_after_r2scan": {"lattice_angstrom": [[9.567, 5.524, 0.0], [-9.567, 5.524, 0.0], [0.0, 0.0, 47.169]], "sites_fractional": [["Ga", 0.0028, 0.4996, 0.594], ["Ga", 0.1694, 0.835, 0.5958], ["Ga", 0.9988, 0.9963, 0.5957], ["Ga", 0.1676, 0.3307, 0.5908], ["Ga", 0.3319, 0.6613, 0.5934], ["Ga", 0.3373, 0.1681, 0.5967], ["Ga", 0.5007, 0.5028, 0.5944], ["Ga", 0.6691, 0.8357, 0.5944], ["Ga", 0.498, 0.9947, 0.5973], ["Ga", 0.6652, 0.3337, 0.5934], ["Ga", 0.8349, 0.6678, 0.5958], ["Ga", 0.8345, 0.1661, 0.5937], ["N", 0.1671, 0.6678, 0.5814], ["N", 0.3363, 0.0005, 0.5822], ["N", 0.167, 0.1608, 0.5812], ["N", 0.335, 0.4986, 0.5795], ["N", 0.4998, 0.8313, 0.5817], ["N", 0.5002, 0.3353, 0.581], ["N", 0.6699, 0.6695, 0.5814], ["N", 0.8357, 0.0006, 0.5811], ["N", 0.6637, 0.1632, 0.582], ["N", 0.8354, 0.5013, 0.5817], ["N", 0.0017, 0.8324, 0.5816], ["N", 0.9991, 0.3322, 0.5799], ["Ga", 0.1666, 0.6674, 0.5399], ["Ga", 0.334, 0.0003, 0.5407], ["Ga", 0.1669, 0.1647, 0.5399], ["Ga", 0.3343, 0.5003, 0.5389], ["Ga", 0.5001, 0.8338, 0.5401], ["Ga", 0.4992, 0.3333, 0.5399], ["Ga", 0.6674, 0.6671, 0.54], ["Ga", 0.8342, 0.0001, 0.5397], ["Ga", 0.6654, 0.1654, 0.5402], ["Ga", 0.8338, 0.5009, 0.54], ["Ga", 0.0004, 0.8333, 0.5403], ["Ga", 0.9994, 0.3333, 0.5391], ["N", 0.0, 0.5, 0.5262], ["N", 0.1667, 0.8333, 0.5262], ["N", 0.0, 0.0, 0.5262], ["N", 0.1667, 0.3333, 0.5262], ["N", 0.3333, 0.6667, 0.5262], ["N", 0.3333, 0.1667, 0.5262], ["N", 0.5, 0.5, 0.5262], ["N", 0.6667, 0.8333, 0.5262], ["N", 0.5, 0.0, 0.5262], ["N", 0.6667, 0.3333, 0.5262], ["N", 0.8333, 0.6667, 0.5262], ["N", 0.8333, 0.1667, 0.5262], ["Ga", 0.0, 0.5, 0.4847], ["Ga", 0.1667, 0.8333, 0.4847], ["Ga", 0.0, 0.0, 0.4847], ["Ga", 0.1667, 0.3333, 0.4847], ["Ga", 0.3333, 0.6667, 0.4847], ["Ga", 0.3333, 0.1667, 0.4847], ["Ga", 0.5, 0.5, 0.4847], ["Ga", 0.6667, 0.8333, 0.4847], ["Ga", 0.5, 0.0, 0.4847], ["Ga", 0.6667, 0.3333, 0.4847], ["Ga", 0.8333, 0.6667, 0.4847], ["Ga", 0.8333, 0.1667, 0.4847], ["N", 0.1667, 0.6667, 0.4711], ["N", 0.3333, 1.0, 0.4711], ["N", 0.1667, 0.1667, 0.4711], ["N", 0.3333, 0.5, 0.4711], ["N", 0.5, 0.8333, 0.4711], ["N", 0.5, 0.3333, 0.4711], ["N", 0.6667, 0.6667, 0.4711], ["N", 0.8333, 1.0, 0.4711], ["N", 0.6667, 0.1667, 0.4711], ["N", 0.8333, 0.5, 0.4711], ["N", 0.0, 0.8333, 0.4711], ["N", 1.0, 0.3333, 0.4711], ["Ga", 0.1667, 0.6667, 0.4297], ["Ga", 0.3333, 1.0, 0.4297], ["Ga", 0.1667, 0.1667, 0.4297], ["Ga", 0.3333, 0.5, 0.4297], ["Ga", 0.5, 0.8333, 0.4297], ["Ga", 0.5, 0.3333, 0.4297], ["Ga", 0.6667, 0.6667, 0.4297], ["Ga", 0.8333, 1.0, 0.4297], ["Ga", 0.6667, 0.1667, 0.4297], ["Ga", 0.8333, 0.5, 0.4297], ["Ga", 0.0, 0.8333, 0.4297], ["Ga", 1.0, 0.3333, 0.4297], ["N", 0.0, 0.5, 0.4161], ["N", 0.1667, 0.8333, 0.4161], ["N", 0.0, 0.0, 0.4161], ["N", 0.1667, 0.3333, 0.4161], ["N", 0.3333, 0.6667, 0.4161], ["N", 0.3333, 0.1667, 0.4161], ["N", 0.5, 0.5, 0.4161], ["N", 0.6667, 0.8333, 0.4161], ["N", 0.5, 0.0, 0.4161], ["N", 0.6667, 0.3333, 0.4161], ["N", 0.8333, 0.6667, 0.4161], ["N", 0.8333, 0.1667, 0.4161], ["Ga", 0.0, 0.5, 0.3746], ["Ga", 0.1667, 0.8333, 0.3746], ["Ga", 0.0, 0.0, 0.3746], ["Ga", 0.1667, 0.3333, 0.3746], ["Ga", 0.3333, 0.6667, 0.3746], ["Ga", 0.3333, 0.1667, 0.3746], ["Ga", 0.5, 0.5, 0.3746], ["Ga", 0.6667, 0.8333, 0.3746], ["Ga", 0.5, 0.0, 0.3746], ["Ga", 0.6667, 0.3333, 0.3746], ["Ga", 0.8333, 0.6667, 0.3746], ["Ga", 0.8333, 0.1667, 0.3746], ["N", 0.1667, 0.6667, 0.361], ["N", 0.3333, 1.0, 0.361], ["N", 0.1667, 0.1667, 0.361], ["N", 0.3333, 0.5, 0.361], ["N", 0.5, 0.8333, 0.361], ["N", 0.5, 0.3333, 0.361], ["N", 0.6667, 0.6667, 0.361], ["N", 0.8333, 1.0, 0.361], ["N", 0.6667, 0.1667, 0.361], ["N", 0.8333, 0.5, 0.361], ["N", 0.0, 0.8333, 0.361], ["N", 1.0, 0.3333, 0.361], ["H", 0.3333, 1.0, 0.3394], ["H", 0.1667, 0.1667, 0.3394], ["H", 0.3333, 0.5, 0.3394], ["H", 0.5, 0.8333, 0.3394], ["H", 0.6667, 0.6667, 0.3394], ["H", 0.6667, 0.1667, 0.3394], ["H", 0.8333, 0.5, 0.3394], ["H", 0.0, 0.8333, 0.3394], ["H", 1.0, 0.3333, 0.3394], ["Ga", 0.9992, 0.5007, 0.9998], ["Ga", 0.1673, 0.8341, 0.9997], ["Ga", 0.9981, 0.9998, 0.9997], ["Ga", 0.1676, 0.3332, 0.0009], ["Ga", 0.3313, 0.6665, 0.9997], ["Ga", 0.3322, 0.1669, 0.0004], ["Ga", 0.499, 0.5013, 0.0002], ["Ga", 0.6644, 0.8338, 0.9996], ["Ga", 0.4979, 0.0001, 0.9998], ["Ga", 0.666, 0.3348, 0.0017], ["Ga", 0.8351, 0.6692, 0.0002], ["Ga", 0.8349, 0.1662, 0.0011], ["N", 0.1657, 0.6671, 0.0135], ["N", 0.3332, 0.0012, 0.0135], ["N", 0.1649, 0.1657, 0.0139], ["N", 0.3339, 0.502, 0.0139], ["N", 0.4973, 0.8334, 0.0134], ["N", 0.4985, 0.3337, 0.0139], ["N", 0.6665, 0.6676, 0.0132], ["N", 0.8323, 0.9989, 0.0138], ["N", 0.6665, 0.1668, 0.0136], ["N", 0.8338, 0.5009, 0.0139], ["N", 0.0009, 0.835, 0.0136], ["N", 0.0007, 0.3346, 0.0134], ["Ga", 0.1667, 0.6669, 0.0548], ["Ga", 0.3332, 0.0, 0.0548], ["Ga", 0.1662, 0.1662, 0.055], ["Ga", 0.3336, 0.5007, 0.055], ["Ga", 0.4995, 0.8332, 0.0547], ["Ga", 0.4994, 0.3333, 0.0551], ["Ga", 0.6668, 0.6669, 0.0547], ["Ga", 0.8333, 0.9995, 0.055], ["Ga", 0.6664, 0.1663, 0.0551], ["Ga", 0.8339, 0.5005, 0.0551], ["Ga", 0.0003, 0.8337, 0.0548], ["Ga", 0.0003, 0.3339, 0.0549], ["N", 0.0, 0.5, 0.0686], ["N", 0.1667, 0.8333, 0.0686], ["N", 0.0, 0.0, 0.0686], ["N", 0.1667, 0.3333, 0.0686], ["N", 0.3333, 0.6667, 0.0686], ["N", 0.3333, 0.1667, 0.0686], ["N", 0.5, 0.5, 0.0686], ["N", 0.6667, 0.8333, 0.0686], ["N", 0.5, 0.0, 0.0686], ["N", 0.6667, 0.3333, 0.0686], ["N", 0.8333, 0.6667, 0.0686], ["N", 0.8333, 0.1667, 0.0686], ["Ga", 0.0, 0.5, 0.1101], ["Ga", 0.1667, 0.8333, 0.1101], ["Ga", 0.0, 0.0, 0.1101], ["Ga", 0.1667, 0.3333, 0.1101], ["Ga", 0.3333, 0.6667, 0.1101], ["Ga", 0.3333, 0.1667, 0.1101], ["Ga", 0.5, 0.5, 0.1101], ["Ga", 0.6667, 0.8333, 0.1101], ["Ga", 0.5, 0.0, 0.1101], ["Ga", 0.6667, 0.3333, 0.1101], ["Ga", 0.8333, 0.6667, 0.1101], ["Ga", 0.8333, 0.1667, 0.1101], ["N", 0.1667, 0.6667, 0.1237], ["N", 0.3333, 1.0, 0.1237], ["N", 0.1667, 0.1667, 0.1237], ["N", 0.3333, 0.5, 0.1237], ["N", 0.5, 0.8333, 0.1237], ["N", 0.5, 0.3333, 0.1237], ["N", 0.6667, 0.6667, 0.1237], ["N", 0.8333, 1.0, 0.1237], ["N", 0.6667, 0.1667, 0.1237], ["N", 0.8333, 0.5, 0.1237], ["N", 0.0, 0.8333, 0.1237], ["N", 1.0, 0.3333, 0.1237], ["Ga", 0.1667, 0.6667, 0.1652], ["Ga", 0.3333, 1.0, 0.1652], ["Ga", 0.1667, 0.1667, 0.1652], ["Ga", 0.3333, 0.5, 0.1652], ["Ga", 0.5, 0.8333, 0.1652], ["Ga", 0.5, 0.3333, 0.1652], ["Ga", 0.6667, 0.6667, 0.1652], ["Ga", 0.8333, 1.0, 0.1652], ["Ga", 0.6667, 0.1667, 0.1652], ["Ga", 0.8333, 0.5, 0.1652], ["Ga", 0.0, 0.8333, 0.1652], ["Ga", 1.0, 0.3333, 0.1652], ["N", 0.0, 0.5, 0.1788], ["N", 0.1667, 0.8333, 0.1788], ["N", 0.0, 0.0, 0.1788], ["N", 0.1667, 0.3333, 0.1788], ["N", 0.3333, 0.6667, 0.1788], ["N", 0.3333, 0.1667, 0.1788], ["N", 0.5, 0.5, 0.1788], ["N", 0.6667, 0.8333, 0.1788], ["N", 0.5, 0.0, 0.1788], ["N", 0.6667, 0.3333, 0.1788], ["N", 0.8333, 0.6667, 0.1788], ["N", 0.8333, 0.1667, 0.1788], ["Ga", 0.0, 0.5, 0.2202], ["Ga", 0.1667, 0.8333, 0.2202], ["Ga", 0.0, 0.0, 0.2202], ["Ga", 0.1667, 0.3333, 0.2202], ["Ga", 0.3333, 0.6667, 0.2202], ["Ga", 0.3333, 0.1667, 0.2202], ["Ga", 0.5, 0.5, 0.2202], ["Ga", 0.6667, 0.8333, 0.2202], ["Ga", 0.5, 0.0, 0.2202], ["Ga", 0.6667, 0.3333, 0.2202], ["Ga", 0.8333, 0.6667, 0.2202], ["Ga", 0.8333, 0.1667, 0.2202], ["N", 0.1667, 0.6667, 0.2338], ["N", 0.3333, 1.0, 0.2338], ["N", 0.1667, 0.1667, 0.2338], ["N", 0.3333, 0.5, 0.2338], ["N", 0.5, 0.8333, 0.2338], ["N", 0.5, 0.3333, 0.2338], ["N", 0.6667, 0.6667, 0.2338], ["N", 0.8333, 1.0, 0.2338], ["N", 0.6667, 0.1667, 0.2338], ["N", 0.8333, 0.5, 0.2338], ["N", 0.0, 0.8333, 0.2338], ["N", 1.0, 0.3333, 0.2338], ["H", 0.3333, 1.0, 0.2554], ["H", 0.1667, 0.1667, 0.2554], ["H", 0.3333, 0.5, 0.2554], ["H", 0.5, 0.8333, 0.2554], ["H", 0.6667, 0.6667, 0.2554], ["H", 0.6667, 0.1667, 0.2554], ["H", 0.8333, 0.5, 0.2554], ["H", 0.0, 0.8333, 0.2554], ["H", 1.0, 0.3333, 0.2554], ["In", 0.5142, 0.3583, 0.657], ["O", 0.6212, 0.5252, 0.6858], ["O", 0.8294, 0.5614, 0.907], ["O", 0.8113, 0.2178, 0.7356], ["In", 0.419, 0.7773, 0.6616], ["O", 0.7961, 0.7123, 0.7414], ["O", 0.1357, 0.2815, 0.7483], ["O", 0.8281, 0.1614, 0.9617], ["O", 0.336, 0.3218, 0.8589], ["O", 0.0922, 0.5674, 0.902], ["In", 0.675, 0.5028, 0.94], ["Hf", 0.0121, 0.8245, 0.6602], ["N", 0.1876, 0.2944, 0.6895], ["N", 0.4135, 0.6442, 0.8407], ["In", 0.8619, 0.7505, 0.8869], ["O", 0.1273, 0.4154, 0.8561], ["Hf", 0.8045, 0.583, 0.7092], ["O", 0.1662, 0.3271, 0.6292], ["Hf", 0.1608, 0.4598, 0.6572], ["O", 0.5069, 0.0101, 0.9603], ["O", 0.2472, 0.6116, 0.6855], ["O", 0.3337, 0.1889, 0.7548], ["O", 0.1681, 0.8391, 0.9607], ["Hf", 0.9992, 0.786, 0.7597], ["O", 0.8309, 0.504, 0.8405], ["Hf", 0.3324, 0.3299, 0.9371], ["N", 0.9282, 0.8336, 0.8455], ["O", 0.011, 0.1455, 0.847], ["O", 0.6856, 0.1463, 0.6787], ["O", 0.6653, 0.3302, 0.9621], ["In", 0.1272, 0.1276, 0.7774], ["O", 0.1743, 0.9626, 0.7926], ["Hf", 0.693, 0.0966, 0.7698], ["O", 0.1618, 0.0017, 0.6838], ["In", 0.7728, 0.1188, 0.8805], ["In", 0.0939, 0.8213, 0.828], ["O", 0.6454, 0.0083, 0.9152], ["O", 0.9829, 0.3493, 0.6795], ["O", 0.514, 0.9316, 0.7892], ["Hf", 0.2182, 0.4831, 0.7643], ["O", 0.8438, 0.6908, 0.6351], ["O", 0.513, 0.5203, 0.6332], ["O", 0.8857, 0.0623, 0.6966], ["Hf", 0.6815, 0.1771, 0.9421], ["O", 0.782, 0.4084, 0.6892], ["O", 0.3096, 0.6272, 0.6317], ["In", 0.386, 0.4533, 0.8218], ["O", 0.9517, 0.1455, 0.903], ["O", 0.3311, 0.6938, 0.7426], ["O", 0.4829, 0.9653, 0.637], ["Hf", 0.8166, 0.8886, 0.7236], ["O", 0.9261, 0.0889, 0.7949], ["Hf", 0.7442, 0.0129, 0.665], ["O", 0.1882, 0.3461, 0.9621], ["O", 0.9319, 0.6989, 0.797], ["In", 0.1551, 0.9969, 0.9376], ["O", 0.5095, 0.3754, 0.9121], ["In", 0.5776, 0.7406, 0.8735], ["In", 0.2751, 0.1912, 0.7121], ["Hf", 0.8596, 0.9599, 0.8293], ["O", 0.5692, 0.193, 0.7882], ["O", 0.9927, 0.9996, 0.9604], ["O", 0.6805, 0.9197, 0.747], ["O", 0.4063, 0.7288, 0.8979], ["In", 0.1636, 0.4954, 0.9381], ["O", 0.9638, 0.6162, 0.738], ["Hf", 0.754, 0.6307, 0.824], ["O", 0.7092, 0.78, 0.8083], ["O", 0.8164, 0.2472, 0.7989], ["O", 0.0027, 0.4736, 0.6332], ["O", 0.4623, 0.2045, 0.6931], ["Hf", 0.1542, 0.6756, 0.7166], ["O", 0.3169, 0.1694, 0.9611], ["Hf", 0.4911, 0.8611, 0.7245], ["O", 0.8427, 0.7865, 0.6886], ["In", 0.4878, 0.8281, 0.9374], ["O", 0.9991, 0.9699, 0.7456], ["O", 0.5792, 0.2437, 0.8569], ["O", 0.1692, 0.8452, 0.6353], ["In", 0.0115, 0.6711, 0.9362], ["O", 0.1969, 0.3079, 0.8026], ["O", 0.0511, 0.8375, 0.9088], ["Hf", 0.5286, 0.3826, 0.8707], ["O", 0.1906, 0.7342, 0.8477], ["Hf", 0.1373, 0.2505, 0.881], ["O", 0.7386, 0.8176, 0.9058], ["O", 0.6605, 0.4024, 0.7358], ["Hf", 0.6455, 0.2332, 0.714], ["N", 0.3472, 0.1789, 0.6369], ["O", 0.327, 0.6659, 0.9602], ["O", 0.7684, 0.28, 0.9063], ["Hf", 0.25, 0.6222, 0.8678], ["O", 0.8404, 0.6612, 0.9613], ["N", 0.5998, 0.8352, 0.6893], ["In", 0.3521, 0.0191, 0.6626], ["O", 0.2507, 0.4194, 0.9081], ["O", 0.0119, 0.6811, 0.6869], ["Hf", 0.8237, 0.3324, 0.6544], ["Hf", 0.0088, 0.2735, 0.716], ["O", 0.9925, 0.9867, 0.6356], ["O", 0.0937, 0.4747, 0.7305], ["Hf", 0.0086, 0.3, 0.8189], ["In", 0.3655, 0.0068, 0.769], ["O", 0.2182, 0.1655, 0.9086], ["O", 0.4139, 0.5594, 0.7806], ["N", 0.6515, 0.5957, 0.8637], ["N", 0.5825, 0.4366, 0.8113], ["O", 0.6759, 0.8533, 0.6339], ["In", 0.1584, 0.1642, 0.6538], ["O", 0.825, 0.1645, 0.6331], ["O", 0.0061, 0.5055, 0.9603], ["O", 0.1002, 0.4761, 0.795], ["O", 0.7043, 0.9479, 0.8529], ["O", 0.4958, 0.4844, 0.9609], ["In", 0.6652, 0.6875, 0.658], ["In", 0.8961, 0.4499, 0.8803], ["In", 0.5054, 0.7546, 0.8028], ["O", 0.6577, 0.8429, 0.961], ["O", 0.1946, 0.8426, 0.7447], ["O", 0.8487, 0.2819, 0.8503], ["N", 0.5304, 0.0556, 0.7388], ["In", 0.8302, 0.9851, 0.9354], ["Hf", 0.6984, 0.3087, 0.8234], ["O", 0.6737, 0.3453, 0.6328], ["In", 0.5342, 0.3549, 0.7705], ["O", 0.3533, 0.8732, 0.6943]]}, "definitions": "The barrier for holes is the channel's valence edge less the insulator's, and that for electrons is the insulator's conduction edge less the channel's. By our own rule, the glass's valence edge passes over one filled level for every 20 anions, which in oxides usually puts it 0.2 to 0.7 eV under the highest, and with nitrogen can put it further. Its conduction edge passes over up to as many empty levels that are spread over fewer than ten atoms.", "run_times": ["r²SCAN and HSE06 on the channel's crystal (4 atoms): 11 s on 16 vCPUs (Intel Xeon).", "melt, quench and vibrations of the glass with PET-MAD, 6 runs (112 atoms): 1,562 to 2,369 s each on 4 vCPUs (AMD EPYC, Intel Xeon).", "r²SCAN relaxation of the glass in the DFT code, 6 runs (112 atoms): 341 to 787 s each on 16 vCPUs (Intel Xeon).", "levels of the glass in the DFT code, once with HSE06 and twice with dielectric-dependent PBE0, 6 runs (112 atoms): 690 to 1,390 s each on 16 vCPUs (Intel Xeon).", "melt and quench of the insulator on the channel with PET-MAD, 10 runs (294 atoms): 1,203 to 3,436 s each on 16 vCPUs (AMD EPYC).", "r²SCAN relaxation of the stack in the DFT code, 10 runs (384 atoms): 500 to 1,212 s each on 16 vCPUs (Intel Xeon)."]}